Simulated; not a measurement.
{"formula": "PbS", "space_group": "Fm-3m", "property": "the optical frequencies, with the atoms that move in each", "method": {"name": "lattice dynamics at Γ, starting from the crystal as relaxed in HSE06+D3", "program": "our DFT code", "run_in": "HSE06+D3", "as_run": ["Our DFT code calculated the vibrations at Γ by perturbation theory in HSE06+D3, for the relaxed crystal."], "in_general": "The harmonic frequencies at the zone centre of the primitive cell are calculated in the ground state's own method and magnetic order, for a metal or an insulator. They leave out the longitudinal shift, anharmonicity and the rest of the zone, so they can't show that a crystal is stable. Against 15 or more crystals' measurements, r²SCAN's and HSE06's highest frequency was typically 2 or 3% off, more if soft. Our DFT code gives the force constants, or VASP the forces on displaced atoms, from which our own scripts take them. The scripts impose the crystal's symmetry and the acoustic sum rule, and find the modes."}, "notes": ["Our DFT code calculated the vibrations at Γ by perturbation theory in HSE06+D3, for the relaxed crystal."], "structure": {"cell": {"a": 5.871}, "sites": [["Pb", "4a", 0, 0, 0], ["S", "4b", 0.5, 0.5, 0.5]], "relaxed_in": "HSE06+D3", "starting_structure": "a measured one from the Crystallography Open Database"}, "values": {"lowest_optical_vibration_at_Γ_in_cm⁻¹": 78, "highest_vibration_at_Γ_without_the_longitudinal_shift_in_cm⁻¹": 78}, "notes_on_the_results": {"notes": ["Optical vibrations at Γ in cm⁻¹: 78 (×3). Its kinetic energy is 87% S and 13% Pb. In a polar crystal these are the transverse frequencies.", "Each element's frequency in cm⁻¹, if one of its atoms moved in every primitive cell, all in step, with the other atoms held, as a root mean square over sites and directions: Pb 29 and S 73. The root mean square of all the frequencies at Γ, with the three acoustic ones as zero, is 55 cm⁻¹."]}, "run_times": {"this_calculation": ["Our DFT code, HSE06+D3 DFPT Γ-point phonons with their ground state (2 atoms, 9×9×9 k-mesh): 4.1 min on 16 vCPUs (Intel Xeon)."]}}